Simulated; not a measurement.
{"formula": "SrMg2Au2Ga2", "space_group": "R-3m", "property": "Mössbauer parameters", "of": {"nucleus": "197Au"}, "method": {"name": "r²SCAN", "program": "dft", "known_error": "Those of linear gold(I) were 11 to 38% too small, and those of square-planar gold(III) up to 1.9 mm/s off, most of all where the measured one is near zero."}, "notes": ["Spin–orbit coupling is left out, which can move the gradients at and beside Au. In our tests it moved some heavy elements' by next to nothing, and Bi's in Bi₂Se₃ by over half.", "The line was fitted to shifts from −1.47 to +2.45 mm/s, so one outside that range may be further off."], "structure": {"cell": {"a": 4.472, "c": 26.529}, "sites": [["Sr", "3a", 0, 0, 0], ["Mg", "6c", 0, 0, 0.1348], ["Au", "6c", 0, 0, 0.241], ["Ga", "6c", 0, 0, 0.4166]], "relaxed_in": "r²SCAN", "starting_structure": "a calculated one from the Alexandria database"}, "values": {"sites": {"Au": {"isomer_shift_mm_per_s": null, "quadrupole_splitting_mm_per_s": 1.81, "Vzz_1e21_V_per_m2": 17.1, "asymmetry": 0, "Vzz_axis": "along c (towards a neighbouring Mg)"}}}, "ground_state": {"method": "r²SCAN", "program": "dft", "energy_above_hull_meV_per_atom": 29, "magnetic_order": "none"}, "notes_on_the_results": {"notes": ["The parameters are for atoms at rest. Velocities are for the γ ray of 77.3 keV. The splitting has the sign of eQVzz, for the ground level's tabulated quadrupole moment Q of +547 mb (Stone, IAEA, INDC(NDS)-0833, 2021).", "At Au the isomer shift comes out as +4.62 mm/s.", "By Löwdin's projections in the DFT code, Au's d orbitals hold 9.65 electrons, and dxy + dx²−y² − (dxz + dyz)/2 − dz² is −0.05, with z along the axis of Vzz. These counts move charge from anions to cations, so they compare only between sites with like neighbours, and to about 0.03 electron. A positive imbalance makes Vzz more positive, but uneven p orbitals, which aren't counted, often outweigh it.", "The isomer shift is against a source in Pt, from the density at the nucleus by a straight line that is fitted to the measured shifts of 12 sites. It misses those by nearly a fifth of their range, so the shift isn't given as a value."]}, "run_times": {"this_property": ["r²SCAN single point with electric field gradients (7 atoms, 2,916 k-points): 46 s on 4 vCPUs (Intel Xeon).", "r²SCAN single point with electric field gradients on a coarser k-mesh as a check (7 atoms, 1,372 k-points): 18 s on 4 vCPUs (Intel Xeon).", "r²SCAN single point (7 atoms, 722 k-points): 23 s on 4 vCPUs (AMD EPYC).", "Together these used 5.8 vCPU-minutes."]}}